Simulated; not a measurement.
{"formula": "SrY2F8", "space_group": "C2", "property": "effective masses", "method": {"name": "r²SCAN without spin–orbit coupling or phonons, as the bare bands' conductivity masses, averaged over each edge's carriers at 300 K", "program": "The DFT code and BoltzTraP2 26.3.1", "known_error": "We have no test on bands as narrow as its holes', whose masses depend strongly on the functional, and whose real carriers often hop as small polarons, while in our tests the electrons' masses of 12 semiconductors were 8% off HSE06's."}, "notes": ["A carrier's mass is the harmonic mean over directions.", "The distance to the next band is the least at one k-point, among the states within 0.1 eV of the edge.", "Values are capped at 50 mₑ. A heavier mass is only rough, and the interpolation's noise can make it far too light.", "The remaining notes are on the crystal's structure and ground state.", "The gap of a halide in r²SCAN is typically 25 to 35% too narrow, by our tests."], "caution": "The crystal's structure or ground state is in some doubt; see the notes after the results.", "values": {"electron_mass_mₑ": 2.6, "electron_masses_by_direction_mₑ": {"along b": 1.7, "at 2° from a": 2.2, "at 2° from the normal to the ab plane": 9.0}, "electron_density_of_states_mass_mₑ": 3.8, "effective_density_of_conduction_states_at_300_K_per_cm3": 1.9e+20, "conduction_bottom_at": "Γ", "distance_to_the_next_conduction_band_eV": 0.31, "hole_mass_mₑ": 4.2, "hole_masses_by_direction_mₑ": {"at 25° from [101]": 1.6, "along b": 15, "at 21° from [10−1]": "over 50"}, "hole_density_of_states_mass_mₑ": 8.7, "effective_density_of_valence_states_at_300_K_per_cm3": 6.4e+20, "valence_top_at": "Γ", "distance_to_the_next_valence_band_eV": 0.17}, "structure": {"cell": {"a": 13.109, "b": 4.208, "c": 5.584, "beta": 112.61}, "sites": [["Sr", "2a", 0, 0, 0], ["Y", "4c", 0.1596, 0.5064, 0.6699], ["F", "4c", 0.0129, 0.4846, 0.2731], ["F", "4c", 0.0982, 0.9902, 0.6778], ["F", "4c", 0.1889, 0.8231, 0.3579], ["F", "4c", 0.1965, 0.3167, 0.0711]], "relaxed_in": "r²SCAN", "starting_structure": "a calculated one from the Alexandria database"}, "ground_state": {"method": "r²SCAN", "program": "dft", "energy_above_hull_meV_per_atom": 61, "magnetic_order": "none"}, "notes_on_the_results": {"notes": ["Holes, whose edge lies at Γ: 1.58 mₑ at 25° from [101], 14.7 along b and 130 at 21° from [10−1], with a harmonic mean of 4.24. Their density-of-states mass, with all bands and valleys, is 8.67 mₑ. At the edge's own wavevector, the next band lies 0.25 eV lower. Among the states within 0.1 eV of the edge, that vertical distance falls to about 0.17 eV.", "The remaining notes are on the crystal's structure and ground state.", "Another structure of this formula, one built by analogy with a form of BaY₂F₈, in space group C2/m, lies 38 meV per atom below the crystal."]}, "run_times": {"this_property": ["r²SCAN single point with band energies (11 atoms, 64 k-points, bands at 112 k-points): 28 s on 4 vCPUs (Intel Xeon).", "r²SCAN single point with band energies, 4 runs (11 atoms, 64 k-points): from 6 s to 16 s (both of those: bands at 320 k-points) on 16 vCPUs, summing to 45 s.", "BoltzTraP2, band interpolation and Boltzmann transport (11 atoms, 4 bands, 635 irreducible k-points): 10 s on 4 vCPUs (AMD EPYC).", "Together these used 15 vCPU-minutes."]}}